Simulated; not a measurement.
{"formula": "Ni2Pd2GeSi", "space_group": "P4mm", "property": "band gap", "method": {"name": "HSE06, without phonons or spin–orbit coupling", "program": "dft", "known_error": "In our tests HSE06 closed several narrow gaps, of up to 0.3 eV, and an optical one of 0.75 eV. A zero can also be false where the real crystal has a lower symmetry."}, "values": {"band_gap_eV": 0.0}, "structure": {"cell": {"a": 3.568, "c": 6.142}, "sites": [["Ni", "2c", 0.5, 0, 0], ["Pd", "1a", 0, 0, 0.3476], ["Pd", "1b", 0.5, 0.5, 0.6191], ["Ge", "1a", 0, 0, 0.7484], ["Si", "1b", 0.5, 0.5, 0.2328]], "relaxed_in": "r²SCAN", "starting_structure": "a calculated one from the Open Quantum Materials Database"}, "ground_state": {"method": "r²SCAN", "program": "dft", "energy_above_hull_meV_per_atom": 0, "band_gap_eV": 0.0, "magnetic_order": "none"}, "run_times": {"this_property": ["HSE06 single point with band energies (6 atoms, 216 k-points, bands at 6 k-points): 28 s on 16 vCPUs (AMD EPYC)."]}}